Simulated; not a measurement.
{"formula": "C12H21F2NO3S", "space_group": "P2_1", "property": "band gap", "method": {"name": "HSE06, without phonons or spin–orbit coupling, but for the values that name the coupling", "program": "dft", "known_error": "In our tests on crystals of molecules or rare-gas atoms, HSE06's gap was 2 to 4.6 eV narrower than our G₀W₀'s and 3.8 narrower than one measured band gap, though 0.3 above one edge of absorption."}, "notes": ["Coordinates of k are in the reciprocal axes of the conventional cell."], "values": {"band_gap_eV": 5.67, "gap_type": "direct", "valence_top_at": "zone-boundary point k = (0.5, 0, 0)", "conduction_bottom_at": "zone-boundary point k = (0.5, 0, 0)", "least_direct_gap_eV": 5.67, "band_gap_with_spin_orbit_eV": 5.67}, "structure": {"cell": {"a": 9.11, "b": 9.352, "c": 9.154, "beta": 113.98}, "sites": [["C", "2a", 0.0061, 0, 0.2332], ["C", "2a", 0.0137, 0.1455, 0.1579], ["C", "2a", 0.0957, 0.1414, 0.0453], ["C", "2a", 0.1548, 0.5325, 0.3671], ["C", "2a", 0.1606, 0.6931, 0.9288], ["C", "2a", 0.1699, 0.9322, 0.3224], ["C", "2a", 0.2145, 0.2295, 0.0568], ["C", "2a", 0.2799, 0.4815, 0.5271], ["C", "2a", 0.3478, 0.873, 0.9338], ["C", "2a", 0.3555, 0.98, 0.8141], ["C", "2a", 0.3769, 0.6041, 0.631], ["C", "2a", 0.3889, 0.3689, 0.5025], ["H", "2a", 0.0524, 0.0619, 0.9506], ["H", "2a", 0.0646, 0.4252, 0.8613], ["H", "2a", 0.0742, 0.221, 0.2545], ["H", "2a", 0.0147, 0.5849, 0.5646], ["H", "2a", 0.0755, 0.4452, 0.3027], ["H", "2a", 0.0805, 0.6189, 0.3803], ["H", "2a", 0.1659, 0.8433, 0.3983], ["H", "2a", 0.2163, 0.5722, 0.2942], ["H", "2a", 0.2594, 0.3102, 0.1498], ["H", "2a", 0.2702, 0.2249, 0.9724], ["H", "2a", 0.2624, 0.0615, 0.7881], ["H", "2a", 0.2986, 0.686, 0.6454], ["H", "2a", 0.3193, 0.2784, 0.4344], ["H", "2a", 0.3374, 0.9279, 0.7014], ["H", "2a", 0.3718, 0.9212, 0.0498], ["H", "2a", 0.4304, 0.7836, 0.9518], ["H", "2a", 0.4586, 0.5671, 0.7496], ["H", "2a", 0.4504, 0.6515, 0.5746], ["H", "2a", 0.4529, 0.4171, 0.4366], ["H", "2a", 0.478, 0.3294, 0.6165], ["H", "2a", 0.4727, 0.0324, 0.8604], ["O", "2a", 0.0748, 0.2747, 0.5241], ["O", "2a", 0.1849, 0.8172, 0.8709], ["O", "2a", 0.2625, 0.625, 0.0337], ["N", "2a", 0.0751, 0.5203, 0.6606], ["S", "2a", 0.1804, 0.3839, 0.6385], ["F", "2a", 0.2303, 0.8828, 0.2174], ["F", "2a", 0.2767, 0.0311, 0.418]], "relaxed_in": "r²SCAN+rVV10", "starting_structure": "a measured one from the Crystallography Open Database"}, "ground_state": {"method": "r²SCAN+rVV10", "program": "dft", "energy_above_hull_meV_per_atom": 205, "band_gap_eV": 4.53, "magnetic_order": "none"}, "notes_on_the_results": {"notes": ["The valence bands are as high at the zone-boundary point k = (0.5, 0, −0.5), to within 0.01 eV.", "Spin–orbit coupling doesn't change the gap in r²SCAN on this structure, and so is taken not to change HSE06's.", "The remaining notes are on the crystal's structure and ground state.", "Its volume ends 6% smaller than in the measured structure from which it began. The calculation leaves out thermal and zero-point expansion."]}, "run_times": {"this_property": ["HSE06 single point with band energies (80 atoms, 8 k-points, bands at 4 k-points): 45 s on 32 vCPUs (Intel Xeon).", "r²SCAN single point, 2 runs (80 atoms): 17 s (16 k-points) and 75 s (60 k-points) on 16 vCPUs (Intel Xeon).", "r²SCAN single point with band energies, 2 runs (80 atoms, 16 k-points): 61 s (bands at 22 k-points) and 83 s (bands at 61 k-points) on 16 vCPUs (Intel Xeon).", "r²SCAN+SOC single point with band energies (80 atoms, 16 k-points, with a search for the band edges over many further k-points): 2.3 min on 16 vCPUs (AMD EPYC).", "Together these used 2.1 vCPU-hours.", "Of these, the runs added for a study of the band edges with spin–orbit coupling (methods run: r²SCAN, r²SCAN+SOC) used 99 vCPU-minutes.", "A calculation may also rest on runs that weren't added for it."]}}